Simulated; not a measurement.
{"formula": "P2S3", "space_group": "P2_1/c", "property": "relaxed structure and formation energy", "method": {"name": "r²SCAN+rVV10", "program": "dft", "known_error": "On layered crystals in our tests, it missed measured formation enthalpies by 0.08 eV per atom and volumes by 1.9% on average. Its competing phases and elements may have used any of our builds. Put on one zero, their energies agreed within 0.13 meV per atom in nine of ten, but about one magnetic run in fifty ended in another state."}, "notes": ["The hull is built from a list of measured and predicted phases of these elements, in the same method. Most of those were relaxed by a learned potential and then loosely by DFT, which in a few left the potential's cell as it was.", "A label such as P1 counts that element's sites, in the structure's order.", "A crystal with this formula and space group has been made, but this one began from another, predicted structure, and needn't have the same arrangement of atoms.", "The gap in r²SCAN+rVV10 is typically 20 to 30% too narrow, by our tests."], "values": {"formation_energy_eV_per_atom": -0.186, "energy_above_hull_meV_per_atom": 26, "cohesive_energy_eV_per_atom": 3.45, "band_gap_eV": 2.42, "gap_is_direct": false, "least_direct_gap_eV": 2.49, "density_g_per_cm3": 2.32, "volume_Å3_per_atom": 22.63, "magnetic_order": "none", "dimensions_of_bonding": 2, "is_polar": false, "nearest_neighbours_Å": {"P–S": 2.12}, "neighbours": {"P1": "3 S (1 at 2.13, 1 at 2.14 and 1 at 2.16 Å)", "P2": "3 S (1 at 2.12, 1 at 2.14 and 1 at 2.15 Å)", "S1": "2 P at 2.12 and 2.14 Å (106° apart)", "S2": "2 P at 2.13 and 2.15 Å (103° apart)", "S3": "2 P at 2.14 and 2.16 Å (91° apart)"}, "lowest_mixture_of_other_formulas": [{"formula": "P4S7", "space_group": "P2_1/c", "share_of_atoms": 0.733, "formation_energy_eV_per_atom": -0.223, "structure_is_from": "the Materials Project"}, {"formula": "PS", "space_group": "P2_1/c", "share_of_atoms": 0.267, "formation_energy_eV_per_atom": -0.182, "structure_is_by_analogy": true}], "energy_above_that_mixture_meV_per_atom": 26}, "measured": ["Measured on P2S3 (phase not stated): formation enthalpy -19.2 kcal/mol (relative to white phosphorus).", "Measured on P2S3 (phase not stated): formation enthalpy -19.2 kcal/mol (298 K)."], "structure": {"cell": {"a": 4.373, "b": 9.608, "c": 11.587, "beta": 111.59}, "sites": [["P", "4e", 0.1093, 0.1834, 0.4851], ["P", "4e", 0.3926, 0.1978, 0.7704], ["S", "4e", 0.1519, 0.6313, 0.597], ["S", "4e", 0.2947, 0.1126, 0.3492], ["S", "4e", 0.5112, 0.2096, 0.1237]], "relaxed_in": "r²SCAN+rVV10", "before_relaxation": {"source": "a calculated one from the Alexandria database", "space_group": "P2_1/c", "cell": {"a": 4.691, "b": 11.111, "c": 11.662, "beta": 113.47}, "sites": [["P", "4e", 0.0892, 0.1927, 0.4782], ["P", "4e", 0.3823, 0.1969, 0.7718], ["S", "4e", 0.1695, 0.6451, 0.596], ["S", "4e", 0.2717, 0.1397, 0.345], ["S", "4e", 0.4736, 0.2195, 0.1235]]}}, "notes_on_the_results": {"notes": ["DFT reaches this structure both by itself and after a learned potential has taken the relaxation's first steps. No distortion of lower symmetry was looked for, except any that an order of spins or orbitals brings, so the crystal may be unstable against one.", "Through its 3 S, each P shares corners with 3 P (P–S–P 91 to 106°).", "The strongest bonds, judged by their lengths, form layers, and the shortest contact between those is S–S at 3.32 Å.", "The formation energy is relative to black P (measured enthalpies usually start from red P or else from white P, which lies higher) and orthorhombic S₈.", "Another structure of this formula, one from the Materials Project in space group P2_1/c too, made of separate P₄S₆ molecules, lies 16 meV per atom below the crystal. That structure has a formation energy of −0.202 eV per atom and 23.4 Å³ per atom, and is listed with 40 atoms in its primitive cell. On its own mesh of k-points, that structure's gap is 2.3 eV in r²SCAN+rVV10.", "The PS in the mixture lies 24 meV per atom below a measured form, which is in space group C2/c (COD 2106562).", "No moments survive from a start with parallel spins.", "The band gap is indirect, from a point near k = (0.35, 0, 0.11) to a point near k = (0.01, 0.05, −0.22). The least direct gap lies at a point near k = (0.02, 0.01, 0.18). Here k is in the reciprocal axes of the conventional cell."]}, "run_times": {"relaxation_and_ground_state": ["The learned potential PET-MAD, first guess at the structure, which DFT may not use (20 atoms): 18 s on 4 vCPUs (Intel Xeon).", "r²SCAN+rVV10 single point, 2 runs (20 atoms, 20 k-points, spin-polarised): 7 s each on 16 vCPUs (AMD EPYC).", "r²SCAN+rVV10 relaxation, 4 runs (20 atoms): from 10 s (12 k-points, 9 steps) to 12 s (20 k-points, 9 steps) on 16 vCPUs (AMD EPYC), summing to 42 s.", "r²SCAN+rVV10 single point with band energies, 3 runs (20 atoms, 24 k-points): from 9 s (bands at 38 k-points) to 10 s (bands at 50 k-points) on 16 vCPUs (AMD EPYC), summing to 29 s.", "Together these used 24 vCPU-minutes."]}}